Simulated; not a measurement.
{"formula": "TlS2IO8", "space_group": "C2/m", "property": "Bader charges", "method": {"name": "r²SCAN, with Bader's analysis of the density", "program": "our DFT code", "known_error": "In our tests on over 100 crystals, our DFT code's and VASP's mean charges of an element differed by 0.01 e in the median, and by about 0.3 e at most, in perchlorates, where our DFT code's match a calculation with all the electrons."}, "notes": ["Sites are numbered by element in the order of the structure's list, and are given only where an element's atoms differ by 0.05 e or more.", "A Bader charge is not an oxidation state: in a salt it's usually smaller, and in an alloy it also counts how the atoms share the space.", "Our own script averages the atoms' charges, and gives any maximum of the density on a bond between two like atoms of a non-metal or metalloid to those atoms.", "The values leave out spin–orbit coupling.", "The remaining notes are on the crystal's structure and ground state.", "The gap in r²SCAN is typically 20 to 30% too narrow, by our tests."], "structure": {"cell": {"a": 10.813, "b": 5.219, "c": 8.814, "beta": 121.21}, "sites": [["Tl", "2a", 0, 0, 0], ["S", "4i", 0.4065, 0, 0.234], ["I", "2c", 0, 0, 0.5], ["O", "4i", 0.2953, 0, 0.2776], ["O", "4i", 0.3635, 0, 0.0494], ["O", "8j", 0.009, 0.2696, 0.3222]], "relaxed_in": "r²SCAN", "starting_structure": "a calculated one from the Alexandria database"}, "values": {"mean_charges_e": {"Tl": 0.9, "S": 4.0, "I": 1.74, "O": -1.33}, "charges_of_unlike_sites_e": {"O1": -1.4, "O2": -1.38, "O3": -1.27}, "mean_basin_volumes_Å3": {"Tl": 30.0, "S": 3.8, "I": 25.9, "O": 16.8}}, "ground_state": {"method": "r²SCAN", "program": "our DFT code", "energy_above_hull_meV_per_atom": 15, "magnetic_order": "none"}, "notes_on_the_results": {"notes": ["The basins leave out 7% of the cell, where the density is under 0.001 electrons per bohr³."]}, "run_times": {"this_property": ["Our DFT code, r²SCAN single point with Bader charges (12 atoms, 192 k-points): 34 s on 4 vCPUs (Intel Xeon)."]}}